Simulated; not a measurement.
{"formula": "CaMgSi", "space_group": "Pnma", "property": "point defect", "of": {"defect": "interstitial Mg"}, "method": {"name": "HSE06 supercell at one k-point, with the atoms held where r²SCAN left them after a search in PBEsol, and corrected for its size", "program": "VASP 6.6.1, with our DFT code for the band gap and the permittivities, and pydefect 0.10.1 for the correction", "known_error": "This sort of defect wasn't checked systematically, but donors' levels deeper than 0.1 eV were 0.3 eV from measured ones on average, and anion vacancies' 0.5 eV."}, "notes": ["Only its likeliest places were calculated, so a lower one may have been missed. Only the nearest neighbours are listed, so longer bonds may be left out.", "A shallow level's depth isn't the hybrid's own, since the model takes its mass and permittivity from the study in r²SCAN."], "caution": "Some of these results are doubtful; see the notes after them.", "values": {"host_band_gap_eV": 0.29, "stable_charges": [2, 1, 0], "further_charges_may_be_stable": true, "transition_levels": [{"charges": "+2/+1", "above_valence_band_eV": 0.24, "below_conduction_band_eV": 0.05, "kind": "shallow donor"}, {"charges": "+1/0", "above_valence_band_eV": 0.28, "below_conduction_band_eV": 0.01, "kind": "shallow donor"}]}, "structure": {"cell": {"a": 7.473, "b": 4.426, "c": 8.272}, "sites": [["Ca", "4c", 0.0189, 0.25, 0.1811], ["Mg", "4c", 0.1435, 0.25, 0.5639], ["Si", "4c", 0.271, 0.25, 0.8861]], "relaxed_in": "r²SCAN", "starting_structure": "a measured one from the Crystallography Open Database"}, "ground_state": {"method": "r²SCAN", "program": "our DFT code", "energy_above_hull_meV_per_atom": 0, "magnetic_order": "none"}, "notes_on_the_results": {"notes": ["Charges from +2 to 0 were calculated, in a supercell of 48 atoms whose images lie 11.1 Å apart. There, at one mean-value k-point, away from Γ, VASP relaxed six defect structures with PBEsol, and then, with r²SCAN, the best at each charge that the defect held. A relaxation stops, often at its first step in the second functional, once it is predicted to gain under 4 meV more in the first or 8 meV in the second, and that gain is counted. One that runs out of steps may have up to 50 meV left. The size correction (after Kumagai and Oba) uses a static permittivity of 24 to 28 by axis, from our DFT code's perturbation theory with r²SCAN. That functional gives this crystal a direct gap of only 0.18 eV, so the permittivity is a rough one, from a coarse k-mesh that avoids the points of high symmetry.", "VASP then ran HSE06 on two of the defect's structures and on the perfect cell, with the atoms held. Those are the states that were stable in r²SCAN or might become so, and the hybrid hasn't tested any other charge. The valence-band top is the perfect cell's highest level, moved by r²SCAN's step from its k-point to the true top, and the gap of 0.3 eV is HSE06's by our DFT code.", "As the Fermi level rises through the gap, the defect's charge goes from +2 to +1, then 0. (+2/+1) is shallow: no deeper state of its electron was found, and a hydrogen-like model with a calculated band mass of 0.61 free-electron masses binds it by roughly 0.049 eV. (+1/0) is shallow: no deeper state of its electron was found, and a hydrogen-like model with a calculated band mass of 0.61 free-electron masses binds it by roughly 0.012 eV. No negative state was found to be stable in the gap.", "Counting from the valence-band top, the study from r²SCAN's energies, in the same gap, has (+2/+1) shallow, about 0.049 eV from the conduction-band bottom by a hydrogen-like model; (+1/0) shallow, about 0.012 eV from the conduction-band bottom by a hydrogen-like model.", "At a charge of +2, it has 1 Mg at 2.55 Å, 4 Si at 2.61 to 2.97 Å and 3 Ca at 2.80 Å.", "In HSE06 some of the charge is in a band at a charge of +1, so that state is left out.", "No run was made at a negative charge, since the search stops where PBEsol shows no level of the defect's own for more electrons, so such a state isn't ruled out.", "These further numbers aren't settled. A state at a charge of +1 isn't counted, since some of the charge is in a band. If it is counted, then by HSE06's own states, at +2 and +1, (+2/+1) lies 0.09 eV below the conduction-band bottom. The energy of so spread an electron depends on the cell. At its one k-point, the perfect crystal's lowest empty level lies 0.30 eV above the conduction-band bottom, and the electron gains up to 0.12 eV by exchange with itself.", "The remaining notes are on the crystal's structure and ground state.", "Learned potentials relaxed some other structures of this formula and put them higher, and DFT didn't calculate them, so one may still be lower.", "In r²SCAN, a gap as narrow as this crystal's is often half the real one, or less."]}, "run_times": {"this_property": ["Our DFT code, r²SCAN single point (12 atoms, 45 k-points): 5 s on 4 vCPUs (AMD EPYC).", "Our DFT code, HSE06 single point with band energies, 3 runs (12 atoms, 54 k-points): from 68 s (bands at 2 k-points) to 87 s (bands at 4 k-points) on 16 vCPUs (AMD EPYC), summing to 3.8 min.", "Our DFT code, r²SCAN single point with band energies (12 atoms, 72 k-points, bands at 4 k-points): 8 s on 4 vCPUs (AMD EPYC).", "Our DFT code, r²SCAN DFPT permittivity and Born charges with their ground state (12 atoms, 45 k-points): 84 s on 16 vCPUs (AMD EPYC).", "Our DFT code, r²SCAN DFPT Γ-point phonons with their ground state (12 atoms, 45 k-points): 5.2 min on 16 vCPUs (AMD EPYC).", "pydefect, finite-size charge corrections, 7 runs: 2 to 3 s each on 4 vCPUs, summing to 17 s.", "Its runs, timed or not, include those on the perfect crystal, and the semilocal search for the defect's structures."]}}